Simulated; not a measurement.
{"formula": "Ni2PtCu", "space_group": "I-4m2", "property": "magnetic ground state among collinear orders", "method": {"name": "r²SCAN", "program": "dft", "known_error": "On metals of V to Ni other than oxides and halides in our tests, it told rightly whether a magnet has a net moment or is an antiferromagnet in 82 of 96, made strong magnets' net moments 14% too large on average, and gave moments to 13 of 22 that have no magnetic order. Its competing phases and elements may have used any of our builds. Put on one zero, their energies agreed within 0.13 meV per atom in nine of ten, but about one magnetic run in fifty ended in another state."}, "notes": ["The moments are spins alone, and a site's is that within a sphere whose radius is about 0.4 of its atom's shortest bond.", "A label such as Ni1 counts that element's sites, in the structure's order.", "The values with spin–orbit coupling rest on a further run, with no atom moved and the spins started along c. All the others leave it out.", "Moments that are too large can reverse the polarisation's sign, as they do in iron.", "In our tests r²SCAN made most magnetic metals' net moments too large, a few by over half. A weak moment can be several times too large, and even a large one may not be real."], "caution": "Some of these results are doubtful; see the notes after them.", "values": {"magnetic_order": "ferromagnetic", "kind_of_order_is_decided_in_this_method": true, "net_moment_μB_per_formula_unit": 1.82, "magnetisation_T": 0.44, "site_moments_μB": {"Ni1": 0.75, "Ni2": 0.91, "Pt": 0.28}, "spin_polarisation_at_fermi_level_percent": -59, "with_spin_orbit": {"sizes_of_spin_moments_μB": {"Ni": {"from": 0.73, "to": 0.9}, "Pt": 0.27}, "net_spin_moment_μB_per_formula_unit": 1.79}, "without_it_on_the_same_k_points": {"sizes_of_spin_moments_μB": {"Ni": {"from": 0.75, "to": 0.91}, "Pt": 0.28}, "net_spin_moment_μB_per_formula_unit": 1.82}, "list_of_orders": [{"order": "parallel spins", "energy_meV_per_magnetic_atom": 0}, {"order": "spins opposed in 1/4 of the Ni1–Ni2 pairs at 2.57 Å, half of the Ni2–Ni2 pairs at 3.67 Å, half at 4.43 Å and half of the Ni1–Ni2 pairs at 4.48 Å", "energy_meV_per_magnetic_atom": 55}, {"order": "spins opposed in 1/4 of the Ni1–Ni2 pairs at 2.57 Å, half of the Ni2–Ni2 pairs at 3.67 Å, half at 4.43 Å and 3/4 of the Ni1–Ni2 pairs at 4.48 Å", "energy_meV_per_magnetic_atom": 62}]}, "structure": {"cell": {"a": 3.667, "c": 7.189}, "sites": [["Ni", "2a", 0, 0, 0], ["Ni", "2c", 0, 0.5, 0.25], ["Pt", "2b", 0, 0, 0.5], ["Cu", "2d", 0, 0.5, 0.75]], "relaxed_in": "r²SCAN", "starting_structure": "a calculated one from the Alexandria database"}, "ground_state": {"method": "r²SCAN", "program": "dft", "energy_above_hull_meV_per_atom": 33}, "notes_on_the_results": {"notes": ["By their coarse meshes of k-points, the list's energies can be several meV off.", "The polarisation is averaged over about 0.1 eV, and is negative since it favours the minority spin.", "This is the lowest state found from 11 collinear starts. The list's distances and energies, per Ni, are from rougher runs with fewer k-points, on the structure relaxed from parallel spins. With the two compared states relaxed and with the full k-points, the best other state of short period (spins opposed in 1/4 of the Ni1–Ni2 pairs at 2.57 Å, half of Ni2–Ni2 at 3.67 Å, half at 4.43 Å and 3/4 of Ni1–Ni2 at 4.48 Å) lies 63 meV per Ni higher. An order that turns over less often, as with two layers up and two down, or unevenly, as with one spin in four, lies closer to parallel spins, at +55 meV per Ni in the rougher runs, but isn't counted as the best other state. The list leaves out further states, from +68 up."]}}